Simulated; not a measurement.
{"formula": "Ag3(AsF6)I2", "space_group": "C2/m", "property": "band gap", "method": {"name": "HSE06, without phonons or spin–orbit coupling, but for the values that name the coupling", "program": "dft", "known_error": "In our tests on 80 compounds of Cu or Ag, HSE06 missed the measured gap by 0.35 eV on average, and was usually too narrow."}, "notes": ["The change that spin–orbit coupling makes to the gap is from HSE06 made self-consistent with it."], "structure": {"cell": {"a": 13.788, "b": 7.182, "c": 4.653, "beta": 91.01}, "sites": [["Ag", "2a", 0, 0, 0], ["Ag", "4f", 0.25, 0.25, 0.5], ["As", "2d", 0, 0.5, 0.5], ["I", "4i", 0.1911, 0, 0.0973], ["F", "4i", 0.3991, 0, 0.7198], ["F", "8j", 0.0548, 0.3272, 0.7109]], "relaxed_in": "r²SCAN+rVV10", "starting_structure": "a calculated one from the Alexandria database"}, "values": {"band_gap_eV": 2.82, "gap_type": "direct", "valence_top_at": "Γ", "conduction_bottom_at": "Γ", "least_direct_gap_eV": 2.82, "band_gap_with_spin_orbit_eV": 2.8, "least_direct_gap_with_spin_orbit_eV": 2.8}, "ground_state": {"method": "r²SCAN+rVV10", "program": "dft", "energy_above_hull_meV_per_atom": 0, "band_gap_eV": 2.06, "band_gap_with_spin_orbit_eV": 2.05, "magnetic_order": "none"}, "run_times": {"this_property": ["HSE06 single point, 2 runs (12 atoms): 8 s (24 k-points) and 26 s (48 k-points) on 16 vCPUs.", "HSE06+SOC single point (12 atoms, 24 k-points): 81 s on 16 vCPUs (Intel Xeon).", "Together these used 31 vCPU-minutes."]}}